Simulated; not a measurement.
{"formula": "SrNiO3", "space_group": "P6_3/mmc", "property": "lattice thermal conductivity", "of": {"temperature_K": 300}, "method": {"name": "harmonic phonons by finite displacements in r²SCAN+U", "program": "Our DFT code for the forces and phonopy 4.13 for the interpolation, with our own scripts for the force constants and sums", "known_error": "In our tests of r²SCAN, 11 of 136 crystals with a measured structure had an imaginary mode, and in 7 crystals whose lowest mode was at 20i to 73i cm⁻¹, VASP's lay within 9 cm⁻¹ of it."}, "notes": ["The remaining notes are on the crystal's structure and ground state.", "In a compound of low-spin Fe, Co or Ni without moments, the gap in r²SCAN+U can be too wide as well as too narrow."], "caution": "Some of these results are doubtful; see the notes after them.", "values": {"conductivity_W_per_m_K": null}, "structure": {"cell": {"a": 5.379, "c": 4.734}, "sites": [["Sr", "2c", "1/3", "2/3", 0.25], ["Ni", "2a", 0, 0, 0], ["O", "6h", 0.8459, 0.6918, 0.25]], "relaxed_in": "r²SCAN+U (U = 2.4 eV on Ni)", "starting_structure": "a calculated one from the Materials Cloud three-dimensional crystals database, as copied in the data set Massive Atomic Diversity"}, "ground_state": {"method": "r²SCAN+U", "program": "our DFT code", "energy_above_hull_meV_per_atom": 17, "magnetic_order": "none"}, "notes_on_the_results": {"notes": ["No conductivity was calculated, since the Boltzmann equation needs every phonon to be real.", "There are imaginary modes at 3 of the 6 wavevectors that were calculated. The lowest calculated mode is 68i cm⁻¹ at M. It has 51% of its kinetic energy on Ni and 49% on O, and moves the atoms mostly along c. O moves furthest. So the crystal would distort at 0 K, unless zero-point motion prevents it. Heat can make such a structure stable, which harmonic phonons can't show.", "The remaining notes are on the crystal's structure and ground state.", "The crystal lies 17 meV per atom above another structure of this formula, one from our own calculations in space group Pnma."]}, "run_times": {"this_property": ["Our DFT code, r²SCAN+U single point (10 atoms, 288 k-points): 5 s on 4 vCPUs (AMD EPYC).", "Our DFT code, r²SCAN+U single point, 26 runs: from 14 s (10 atoms, 288 k-points) to 83 s (40 atoms, 72 k-points) on 16 vCPUs, summing to 17 min.", "Our DFT code, r²SCAN+U DFPT permittivity and Born charges with their ground state (10 atoms, 150 k-points, 6×6×6 k-mesh for the field's response in a reduced basis): 2.9 min on 4 vCPUs (Intel Xeon).", "phonopy, phonon spectrum and thermal properties from given force constants (10 atoms): 2 s on 4 vCPUs (AMD EPYC).", "phonopy, phonon density of states from given force constants (10 atoms): 2 s on 4 vCPUs (AMD EPYC).", "Together these used 4.6 vCPU-hours."]}}